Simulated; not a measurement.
{"formula": "Sr3TeO4I2", "space_group": "Amm2", "property": "effective masses", "method": {"name": "r²SCAN without spin–orbit coupling or phonons, as the bare bands' conductivity masses, averaged over each edge's carriers at 300 K", "program": "The DFT code and BoltzTraP2 26.3.1", "known_error": "We have no test on bands as narrow as its holes', whose masses depend strongly on the functional, and whose real carriers often hop as small polarons, while in our tests the electrons' masses of 12 semiconductors were 8% off HSE06's."}, "notes": ["A carrier's mass is the harmonic mean over directions.", "The distance to the next band is the least at one k-point, among the states within 0.1 eV of the edge.", "Spin–orbit coupling on its heavy atoms can change the masses markedly.", "Coordinates of k are in the reciprocal axes of the conventional cell.", "The remaining notes are on the crystal's structure and ground state.", "The gap in r²SCAN is typically 20 to 30% too narrow, by our tests."], "structure": {"cell": {"a": 5.8, "b": 5.813, "c": 13.831}, "sites": [["Sr", "2a", 0, 0, 0], ["Sr", "2a", 0, 0, 0.3239], ["Sr", "2b", 0.5, 0, 0.5026], ["Te", "2b", 0.5, 0, 0.8533], ["I", "2a", 0, 0, 0.6445], ["I", "2b", 0.5, 0, 0.1561], ["O", "8f", 0.2731, 0.2267, 0.9057]], "relaxed_in": "r²SCAN", "starting_structure": "a calculated one, made by putting other elements into a structure from the Materials Project or the Crystallography Open Database and relaxing it with the learned potential PET-OMat"}, "values": {"electron_mass_mₑ": 0.98, "electron_masses_by_direction_mₑ": {"along b": 0.66, "along a": 0.67, "along c": 24}, "electron_density_of_states_mass_mₑ": 1.7, "effective_density_of_conduction_states_at_300_K_per_cm3": 5.4e+19, "conduction_bottom_at": "Γ", "distance_to_the_next_conduction_band_eV": 0.77, "hole_mass_mₑ": 3.6, "hole_masses_by_direction_mₑ": {"along b": 1.9, "along a": 3.5, "along c": 29}, "hole_density_of_states_mass_mₑ": 5.3, "effective_density_of_valence_states_at_300_K_per_cm3": 3.1e+20, "valence_top_at": "near k = (0.5, 0.48, 0.07)", "distance_to_the_next_valence_band_eV": 0.23}, "ground_state": {"method": "r²SCAN", "program": "dft", "energy_above_hull_meV_per_atom": 0, "magnetic_order": "none"}, "run_times": {"this_property": ["r²SCAN single point with band energies, 2 runs (10 atoms, 36 k-points): 10 s (bands at 1 k-point) and 26 s (bands at 42 k-points) on 4 vCPUs (Intel Xeon).", "r²SCAN single point with band energies, 4 runs (10 atoms, 36 k-points): from 16 s (bands at 250 k-points) to 32 s (bands at 320 k-points) on 16 vCPUs (Intel Xeon), summing to 97 s.", "BoltzTraP2, band interpolation and Boltzmann transport (10 atoms, 4 bands, 502 irreducible k-points): 3 s on 4 vCPUs (AMD EPYC).", "Together these used 28 vCPU-minutes."]}}